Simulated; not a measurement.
{"formula": "CoPt", "space_group": "P4/mmm", "property": "dilute substitutional solute", "of": {"solute": "Bi"}, "method": {"name": "r²SCAN supercell, relaxed in a fixed cell and corrected for its strain", "program": "dft", "known_error": "In pure non-magnetic metals, plain r²SCAN missed 22 measured heats of solution by 0.13 eV on average and up to 0.5, 32 changes of volume by 0.6 Å³ and up to 3.8, with transition metals' the worst, and 18 bindings with a vacancy by 0.07 eV and up to 0.2, and all three heats at saturation were 0.3 to 0.7 eV too high; no compound was checked; no magnet was checked in this functional."}, "notes": ["One atom of Bi took the place of one of Co or Pt in a ferromagnetic supercell of 64 atoms that repeats every 10.6 Å, and the atoms were relaxed in the fixed cell. Each of two unlike sites was calculated.", "No site between the atoms was calculated. Each relaxation kept its starting symmetry, so a lower form with less would have been missed. Zero-point motion and the entropy of vibrations are left out.", "The values leave out spin–orbit coupling.", "The remaining notes are on the crystal's structure and ground state.", "r²SCAN puts the magnetic metals Cr, Fe and Co too low in energy beside many of their compounds, so one that has been made can seem unstable, most of all where that element is among its competing phases.", "r²SCAN can give a metal moments that are too large, or that the real one lacks, and can choose the wrong order."], "caution": "Some of these results are doubtful; see the notes after them.", "values": {"replaces": "Co", "heat_of_solution_from_its_element_eV": 1.28, "chemical_potential_of_the_replaced_atom_for_that_heat_from_its_element_eV": -0.1, "heat_of_solution_at_saturation_eV": 1.66, "change_of_volume_Å3_per_solute_atom": 14.7}, "structure": {"cell": {"a": 2.675, "c": 3.732}, "sites": [["Co", "1a", 0, 0, 0], ["Pt", "1d", 0.5, 0.5, 0.5]], "relaxed_in": "r²SCAN", "starting_structure": "a measured one from the Crystallography Open Database"}, "ground_state": {"method": "r²SCAN", "program": "dft", "energy_above_hull_meV_per_atom": 2, "magnetic_order": "ferromagnetic"}, "notes_on_the_results": {"notes": ["Its heat of solution on Co is 1.28 eV, counted from rhombohedral Bi (space group R-3m). That is for the growth of the host that favours the solute most, with a chemical potential, counted from the element at 0 K, of −0.10 eV for Co, in equilibrium with solid CoPt₂ from Alexandria. It would be 1.75 eV on Pt, in the growth that favours each. At saturation the heat on Co is 1.66 eV, with chemical potentials, counted from the elements at 0 K, of −0.37 eV for Bi and −0.10 eV for Co, in equilibrium with solid PtBi from the Materials Project. The higher that is, the less dissolves.", "Relaxing moves the nearest atoms: 8 Pt by 0.09 Å outwards on average; 4 Co by 0.16 Å outwards on average. By the cell's stress and the host's bulk modulus, each atom of Bi would swell the crystal by 14.7 Å³, or 110% of a mean atom's volume. For the fixed cell's strain, 0.12 eV has been taken off its energy there. For so large a misfit, larger cells changed the heats by up to 0.2 eV in our tests. The Bi has next to no moment. It changes the crystal's net moment by −3.13 μB."]}, "run_times": {"this_property": ["Choice of a supercell: 5 s on 16 vCPUs (Intel Xeon).", "r²SCAN single point, 3 runs (2 atoms, 6,144 k-points, spin-polarised): 11 to 41 s each on 4 vCPUs, summing to 93 s.", "r²SCAN single point, 2 runs (64 atoms, 192 k-points, spin-polarised): 5.6 to 9.8 min each on 16 vCPUs (AMD EPYC).", "r²SCAN relaxation in a fixed cell, 4 runs (64 atoms, 16 k-points, spin-polarised): from 89 s to 1.9 min (both of those: 5 steps) on 16 vCPUs (AMD EPYC), summing to 6.7 min.", "Together these used 6.0 vCPU-hours.", "Its runs, timed or not, include those on the perfect crystal, but not any shared ones behind its elements' energies and its competing phases."]}}